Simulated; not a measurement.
{"subject": "A step of wet etching: the Si–N bond of Si(NHSiH₃)(NH₂)₂–NH₂, attacked in water by H₃PO₄ with H₃O⁺, with 3 further water molecules", "context": "The cluster is a free molecule that stands for one site of silicon nitride, with no lattice to hold it. The etchant is met in hot phosphoric acid. Clusters and etchants are crossed systematically, so this needn't be a workable etch, and one step's rate isn't a film's etch rate.", "cluster_smiles": "N[Si:1](N)(N[SiH3])[NH2:2]", "etchant_smiles": "[OH:3]P(O)(O)=O.[OH3+]", "numbered_atoms": "1 is the centre, 2 leaves it, and 3 or an atom like it attacks. Protons on N, O, S and halogens are free to move, so the names are of the starting forms.", "total_charge": 1, "method": {"search": "A learned potential (OrbMol-v2), with a correction for the solvent that we fitted to DFT, searched at random for the complexes, intermediates and saddles, with protons passing directly or by way of the other molecules. It kept only paths on which the named etchant breaks the named bond, though a water may bind the centre too, and which leave the cluster's other bonds whole. So an attack by another of the molecules, on another bond or on a capping group may be faster. Most of that search ran on a quicker network that we taught to copy the potential, which then refined the lowest. All structures are closed shells, so no path by way of radicals, or of the solid's own electrons and holes, was searched.", "structures_and_vibrations": "B3LYP-D4 in PySCF, in a C-PCM continuum of water with SMD's radii (but at least 2 Å for metals), then converged the lowest candidates, followed each saddle downhill to both its ends by relaxations in short steps, and gave the vibrations, by differences of its forces. Its basis is def2-SVP on H to F, and def2-TZVP on heavier atoms without the main groups' f functions, with diffuse functions on N, chalcogens and halogens. Every structure, vibration and energy here is from DFT or beyond. ", "energies": "Final energies are single points by PySCF, in the def2-TZVPD basis with density fitting, in SMD's continuum of water at 25 °C, with SMD18's radii for Br and I and at least 2 Å for each metal. Elements past Kr have def2's scalar-relativistic core potentials, and there is no other relativity, no spin–orbit coupling and no counterpoise correction. The second continuum is C-PCM, with 1.2 times the van der Waals radii (1.32 Å for H, and at least 2.4 Å for metals) and no surface tensions. The values in a vacuum are on the same structures. There most ions with two or more negative charges don't bind their last electrons, which only the basis holds in. CCSD(T) is a composite estimate of its basis limit in a vacuum, with ωB97M-V's solvation energy added: Hartree–Fock in quadruple zeta, MP2's correlation extrapolated from triple and quadruple zeta (both by PySCF), and Psi4's DLPNO-CCSD(T) less its local MP2 in triple zeta, with its normal cut-offs, but for a tight one on pairs and looser ones on triples. The bases are jun-cc-pV(n+d)Z for H, B to F and Al to Cl, cc-pwCVnZ for the d block, and aug-cc-pwCVnZ less its highest diffuse shell for the heavier p block, with core potentials from Cu on. The d block's outer cores and the heavier p block's d shells are correlated, and other cores are frozen. On 14 small reactions of ours, the local approximation was 0.014 eV (0.6% of their mean size) from canonical CCSD(T) on average, and at most 0.04 eV (3%), and bound every complex a little too weakly.", "charges_and_bond_orders": "Charges, Wiberg's bond orders (both in intrinsic atomic orbitals) and frontier levels are ωB97M-V's in SMD. Atoms are numbered by their lines in that point's own structure, and angles are in degrees.", "free_energies": "A free energy adds to each method's energy the zero-point and thermal terms of a rigid rotor and harmonic oscillator, with Grimme's free-rotor entropy for soft modes, at 1 mol/L. Each state is the lowest arrangement that was found for it, with no symmetry number or entropy of conformers, so values are for one bond. Changes of conformer and of hydrogen bonds, the moves of protons away from an intermediate's centre or within the reactants' and products' complexes, and a metal's uptake of water are all taken to be fast.", "barriers_and_rates": "The barrier is the largest rise in free energy along the path, from the separate reactants, their complex, or any intermediate that is reached before that rise's top. B3LYP-D4, with estimated thermal terms, judges which minima off the path are so reached. But where such a minimum seemed deep enough to raise the barrier, and its way in lay within about 30 kJ/mol of that top, ωB97M-V at 25 °C settles it for all methods. Every method's barrier is along the path that is lowest by ωB97M-V, which needn't be its own lowest. Rates are Eyring's, with no tunnelling or recrossing. The continuum is that of pure water at 25 °C at every temperature, which is a rough stand-in for a hot or concentrated bath, and its own entropy is counted in the energy. Bringing molecules together costs a gas's entropy here, so a barrier from the separate reactants probably grows too fast with temperature, by roughly 15 kJ/mol in 100 K, and these rates give no reliable activation energy."}, "known_errors": "These calculations missed their check against measurements, in every method. On 31 measured rates of molecules in water, ωB97M-V's barriers are 13 kJ/mol (17%) off on average, which is over a hundredfold in rate. It orders 49 of 53 clearly different pairs of molecules' rates rightly, but its differences are about as far off as the measured ones are large. Against 19 etch rates of Si, Ge and their compounds, each taken as one site's barrier, it's 27 kJ/mol (30%) off, and orders only 16 of 21 clear pairs rightly, so it doesn't predict selectivities. Its 22 activation energies are 30 kJ/mol (51%) too low on average. No molecule tested an oxidation, fluoride's attack on Si, or any bond of Si or Ge but Si–O, and nothing tested HfO₂, ZrO₂, a low-k film or any III–V compound but AlN. For Si–N bonds, ωB97M-V's barriers are 38 kJ/mol (40%) too low on average against six etch rates of silicon nitride, and they wrongly make it faster than silica in dilute HF. In our own tests, three new searches in place of the one, with an earlier and less thorough way of following them up, moved 102 barriers by 4 kJ/mol (6%) on average, 13 of them by over 10, and by at most 26. Converging and vibrating the structures again in a triple-zeta basis on every atom moved 21 smaller cases' barriers by 1.2 kJ/mol (1.4%) on average, and by at most 4. The forces leave out the grid's response. Adding it, on a finer grid, moved 34 structures' free energies by 0.3 kJ/mol on average (0.4% of a typical barrier), and by at most 3.", "separate_reactants": {"about": "The zero of every level is the cluster alone at 1 mol/L, and the etchant together with its waters at 1 mol/L, each in the continuum. That leaves out the coming together of H₃PO₄ and H₃O⁺ from a dilute bath, whose free energy is +10 kJ/mol by ωB97M-V at 1 mol/L, from three waters round each. The etchant's waters are arranged as in a further search, for forms with fewer hydrogen bonds, whose softer vibrations lower the free energy. ", "cluster": {"centre": "Si2", "centre's_charge": 1.74, "centre's_neighbours": [{"atoms": "Si2–N4", "group": "NH₂, which leaves", "length_ang": 1.72, "bond_order": 0.81, "charge": -1.05, "hydrogen_bonds_accepted": 0}, {"atoms": "Si2–N1", "group": "NH₂", "length_ang": 1.723, "bond_order": 0.79, "charge": -1.05, "hydrogen_bonds_accepted": 0, "angle_from_the_leaving_atom": 123}, {"atoms": "Si2–N3", "group": "NH₂", "length_ang": 1.719, "bond_order": 0.81, "charge": -1.06, "hydrogen_bonds_accepted": 0, "angle_from_the_leaving_atom": 104}, {"atoms": "Si2–N5", "group": "NH(Si)", "length_ang": 1.733, "bond_order": 0.74, "charge": -1.2, "hydrogen_bonds_accepted": 0, "angle_from_the_leaving_atom": 104}], "highest_filled_eV": -9.282, "lowest_empty_eV": 0.824}, "etchant_with_its_waters": {"molecules": "H₄PO₄⁺ + 4 H₂O", "highest_filled_eV": -12.009, "imaginary_modes_counted_as_real_per_cm": ["22i"]}}, "mechanism": "associative: the centre takes a new group, and the bond breaks afterwards", "lowest_path_found": [{"point": "the reactants' complex", "molecules": "Si₂H₁₂N₄²⁺ + H₂PO₄⁻ + 4 H₂O", "free_energy_at_25_C_kJ_per_mol": {"ωB97M-V": -30.2, "PBE0-D3(BJ)": -44.7, "r²SCAN-D4": -38.3, "LC-ωPBE-D3(BJ)": -35.7, "ωB97M-V in C-PCM": -24.8}, "energy_without_thermal_terms_by_ωB97M-V_kJ_per_mol": -132.3, "centre": "Si2", "centre's_charge": 1.81, "centre's_neighbours": [{"atoms": "Si2–N6", "group": "NH₃, which leaves", "length_ang": 1.8, "bond_order": 0.61, "charge": -0.83, "hydrogen_bonds_accepted": 0}, {"atoms": "Si2–N1", "group": "NH₃", "length_ang": 1.812, "bond_order": 0.59, "charge": -0.82, "hydrogen_bonds_accepted": 0, "angle_from_the_leaving_atom": 100}, {"atoms": "Si2–N3", "group": "NH₂", "length_ang": 1.671, "bond_order": 0.94, "charge": -1.03, "hydrogen_bonds_accepted": 0, "angle_from_the_leaving_atom": 107}, {"atoms": "Si2–N4", "group": "NH(Si)", "length_ang": 1.683, "bond_order": 0.89, "charge": -1.18, "hydrogen_bonds_accepted": 0, "angle_from_the_leaving_atom": 114}]}, {"point": "saddle 1", "what": "Between the two ends of its descents, Si2–O11 forms.", "unstable_mode_per_cm": "89i", "that_mode_mostly_changes": ["Si2–O11"], "free_energy_at_25_C_kJ_per_mol": {"ωB97M-V": -18.2, "PBE0-D3(BJ)": -23.5, "r²SCAN-D4": -21.0, "LC-ωPBE-D3(BJ)": -22.4, "ωB97M-V in C-PCM": -8.6}, "energy_without_thermal_terms_by_ωB97M-V_kJ_per_mol": -124.9, "centre": "Si2", "centre's_charge": 1.78, "centre's_neighbours": [{"atoms": "Si2–N6", "group": "NH₂, which leaves", "length_ang": 1.701, "bond_order": 0.86, "charge": -1.05, "hydrogen_bonds_accepted": 0}, {"atoms": "Si2–N1", "group": "NH₃", "length_ang": 1.839, "bond_order": 0.56, "charge": -0.78, "hydrogen_bonds_accepted": 0, "angle_from_the_leaving_atom": 105}, {"atoms": "Si2–N3", "group": "NH₃", "length_ang": 1.827, "bond_order": 0.6, "charge": -0.78, "hydrogen_bonds_accepted": 0, "angle_from_the_leaving_atom": 99}, {"atoms": "Si2–N4", "group": "NH(Si)", "length_ang": 1.682, "bond_order": 0.91, "charge": -1.16, "hydrogen_bonds_accepted": 0, "angle_from_the_leaving_atom": 106}, {"atoms": "Si2–O11", "group": "O(P)", "length_ang": 2.438, "bond_order": 0.15, "charge": -1.04, "hydrogen_bonds_accepted": 0, "angle_from_the_leaving_atom": 172}]}, {"point": "intermediate 1", "what": "an adduct", "molecules": "Si₂H₁₄PN₄O₄⁺ + 4 H₂O", "free_energy_at_25_C_kJ_per_mol": {"ωB97M-V": -88.3, "PBE0-D3(BJ)": -95.5, "r²SCAN-D4": -95.5, "LC-ωPBE-D3(BJ)": -93.9, "ωB97M-V in C-PCM": -82.4}, "energy_without_thermal_terms_by_ωB97M-V_kJ_per_mol": -200.5, "note": "It's the same molecule as intermediate 2, but for its conformer and any protons away from the centre, with a like group named as the one that leaves. So no saddle need be crossed between them.", "centre": "Si2", "centre's_charge": 1.74, "centre's_neighbours": [{"atoms": "Si2–N6", "group": "NH₂, which leaves", "length_ang": 1.732, "bond_order": 0.8, "charge": -1.01, "hydrogen_bonds_accepted": 1}, {"atoms": "Si2–N1", "group": "NH₃", "length_ang": 1.949, "bond_order": 0.47, "charge": -0.76, "hydrogen_bonds_accepted": 0, "angle_from_the_leaving_atom": 90}, {"atoms": "Si2–N3", "group": "NH₃", "length_ang": 1.975, "bond_order": 0.45, "charge": -0.76, "hydrogen_bonds_accepted": 0, "angle_from_the_leaving_atom": 89}, {"atoms": "Si2–N4", "group": "NH(Si)", "length_ang": 1.721, "bond_order": 0.81, "charge": -1.18, "hydrogen_bonds_accepted": 0, "angle_from_the_leaving_atom": 127}, {"atoms": "Si2–O11", "group": "O(P)", "length_ang": 1.688, "bond_order": 0.6, "charge": -0.97, "hydrogen_bonds_accepted": 0, "angle_from_the_leaving_atom": 118}]}, {"point": "intermediate 2", "what": "an adduct", "molecules": "Si₂H₁₄PN₄O₄⁺ + 4 H₂O", "free_energy_at_25_C_kJ_per_mol": {"ωB97M-V": -88.8, "PBE0-D3(BJ)": -96.4, "r²SCAN-D4": -94.4, "LC-ωPBE-D3(BJ)": -97.7}, "energy_without_thermal_terms_by_ωB97M-V_kJ_per_mol": -197.9, "note": "It's the same molecule as intermediate 1, but for its conformer and any protons away from the centre, with a like group named as the one that leaves. So no saddle need be crossed between them.", "centre": "Si2", "centre's_charge": 1.73, "centre's_neighbours": [{"atoms": "Si2–N6", "group": "NH₃, which leaves", "length_ang": 1.975, "bond_order": 0.45, "charge": -0.75, "hydrogen_bonds_accepted": 0}, {"atoms": "Si2–N1", "group": "NH₂", "length_ang": 1.7, "bond_order": 0.88, "charge": -1.02, "hydrogen_bonds_accepted": 0, "angle_from_the_leaving_atom": 89}, {"atoms": "Si2–N3", "group": "NH₃", "length_ang": 1.945, "bond_order": 0.47, "charge": -0.77, "hydrogen_bonds_accepted": 0, "angle_from_the_leaving_atom": 175}, {"atoms": "Si2–N4", "group": "NH(Si)", "length_ang": 1.751, "bond_order": 0.73, "charge": -1.17, "hydrogen_bonds_accepted": 1, "angle_from_the_leaving_atom": 91}, {"atoms": "Si2–O11", "group": "O(P)", "length_ang": 1.689, "bond_order": 0.6, "charge": -0.97, "hydrogen_bonds_accepted": 0, "angle_from_the_leaving_atom": 88}]}, {"point": "saddle 2", "what": "Between the two ends of its descents, Si2–N6 breaks.", "unstable_mode_per_cm": "96i", "that_mode_mostly_changes": ["Si2–N6"], "free_energy_at_25_C_kJ_per_mol": {"ωB97M-V": -57.1, "PBE0-D3(BJ)": -60.9, "r²SCAN-D4": -61.2, "LC-ωPBE-D3(BJ)": -55.6, "ωB97M-V in C-PCM": -52.7}, "energy_without_thermal_terms_by_ωB97M-V_kJ_per_mol": -156.2, "centre": "Si2", "centre's_charge": 1.82, "centre's_neighbours": [{"atoms": "Si2–N6", "group": "NH₃, which leaves", "length_ang": 2.93, "bond_order": 0.09, "charge": -0.87, "hydrogen_bonds_accepted": 0}, {"atoms": "Si2–N1", "group": "NH₃", "length_ang": 1.821, "bond_order": 0.57, "charge": -0.79, "hydrogen_bonds_accepted": 0, "angle_from_the_leaving_atom": 74}, {"atoms": "Si2–N3", "group": "NH₂", "length_ang": 1.705, "bond_order": 0.84, "charge": -1.01, "hydrogen_bonds_accepted": 1, "angle_from_the_leaving_atom": 78}, {"atoms": "Si2–N4", "group": "NH(Si)", "length_ang": 1.687, "bond_order": 0.85, "charge": -1.18, "hydrogen_bonds_accepted": 0, "angle_from_the_leaving_atom": 78}, {"atoms": "Si2–O11", "group": "O(P)", "length_ang": 1.66, "bond_order": 0.67, "charge": -0.96, "hydrogen_bonds_accepted": 0, "angle_from_the_leaving_atom": 175}]}, {"point": "the products' complex", "molecules": "Si₂H₁₂PN₃O₅ + NH₄⁺ + 3 H₂O", "free_energy_at_25_C_kJ_per_mol": {"ωB97M-V": -156.1, "PBE0-D3(BJ)": -158.0, "r²SCAN-D4": -162.3, "LC-ωPBE-D3(BJ)": -161.1, "ωB97M-V in C-PCM": -144.3}, "energy_without_thermal_terms_by_ωB97M-V_kJ_per_mol": -274.4, "centre": "Si2", "centre's_charge": 1.79, "centre's_neighbours": [{"atoms": "Si2–N6", "group": "NH₄, which leaves", "length_ang": 4.057, "bond_order": 0, "charge": -0.6, "hydrogen_bonds_accepted": 0}, {"atoms": "Si2–N1", "group": "NH₃", "length_ang": 1.923, "bond_order": 0.48, "charge": -0.77, "hydrogen_bonds_accepted": 0}, {"atoms": "Si2–N3", "group": "NH₃", "length_ang": 1.997, "bond_order": 0.43, "charge": -0.76, "hydrogen_bonds_accepted": 0}, {"atoms": "Si2–N4", "group": "NH(Si)", "length_ang": 1.719, "bond_order": 0.8, "charge": -1.19, "hydrogen_bonds_accepted": 0}, {"atoms": "Si2–O10", "group": "O(P)", "length_ang": 1.67, "bond_order": 0.64, "charge": -1.0, "hydrogen_bonds_accepted": 0}, {"atoms": "Si2–O12", "group": "OH", "length_ang": 1.662, "bond_order": 0.74, "charge": -0.9, "hydrogen_bonds_accepted": 0}]}], "another_path": {"mechanism": "associative: the centre takes a new group, and the bond breaks afterwards", "points": ["the reactants' complex", "saddle 1", "intermediate 1", {"point": "saddle 3", "what": "Between the two ends of its descents, H30 moves from O12 to N6.", "unstable_mode_per_cm": "747i", "that_mode_mostly_changes": ["N6–H30", "O12–H30"], "free_energy_at_25_C_kJ_per_mol": {"ωB97M-V": -70.4, "PBE0-D3(BJ)": -86.4, "r²SCAN-D4": -87.5, "LC-ωPBE-D3(BJ)": -82.7, "ωB97M-V in C-PCM": -52.6}, "energy_without_thermal_terms_by_ωB97M-V_kJ_per_mol": -177.7, "centre": "Si2", "centre's_charge": 1.77, "centre's_neighbours": [{"atoms": "Si2–N6", "group": "NH₂, which leaves", "length_ang": 1.787, "bond_order": 0.67, "charge": -0.92, "hydrogen_bonds_accepted": 1}, {"atoms": "Si2–N1", "group": "NH₃", "length_ang": 1.951, "bond_order": 0.47, "charge": -0.76, "hydrogen_bonds_accepted": 0, "angle_from_the_leaving_atom": 89}, {"atoms": "Si2–N3", "group": "NH₃", "length_ang": 1.976, "bond_order": 0.45, "charge": -0.76, "hydrogen_bonds_accepted": 0, "angle_from_the_leaving_atom": 88}, {"atoms": "Si2–N4", "group": "NH(Si)", "length_ang": 1.71, "bond_order": 0.84, "charge": -1.17, "hydrogen_bonds_accepted": 0, "angle_from_the_leaving_atom": 123}, {"atoms": "Si2–O11", "group": "O(P)", "length_ang": 1.658, "bond_order": 0.67, "charge": -0.98, "hydrogen_bonds_accepted": 0, "angle_from_the_leaving_atom": 117}], "other_changing_bonds": [{"atoms": "N6–H30", "length_ang": 1.358, "bond_order": 0.37}, {"atoms": "O12–H30", "length_ang": 1.17, "bond_order": 0.47}], "other_imaginary_modes_counted_as_real_per_cm": ["10i"]}, {"point": "intermediate 3", "what": "an adduct", "molecules": "Si₂H₁₄PN₄O₄⁺ + 4 H₂O", "free_energy_at_25_C_kJ_per_mol": {"ωB97M-V": -90.5, "PBE0-D3(BJ)": -101.2, "r²SCAN-D4": -97.8, "LC-ωPBE-D3(BJ)": -99.7, "ωB97M-V in C-PCM": -75.7}, "energy_without_thermal_terms_by_ωB97M-V_kJ_per_mol": -209.7, "centre": "Si2", "centre's_charge": 1.77, "centre's_neighbours": [{"atoms": "Si2–N6", "group": "NH₃, which leaves", "length_ang": 1.915, "bond_order": 0.51, "charge": -0.78, "hydrogen_bonds_accepted": 0}, {"atoms": "Si2–N1", "group": "NH₃", "length_ang": 1.864, "bond_order": 0.55, "charge": -0.79, "hydrogen_bonds_accepted": 0, "angle_from_the_leaving_atom": 89}, {"atoms": "Si2–N3", "group": "NH₃", "length_ang": 1.955, "bond_order": 0.48, "charge": -0.77, "hydrogen_bonds_accepted": 0, "angle_from_the_leaving_atom": 175}, {"atoms": "Si2–N4", "group": "NH(Si)", "length_ang": 1.706, "bond_order": 0.86, "charge": -1.17, "hydrogen_bonds_accepted": 0, "angle_from_the_leaving_atom": 94}, {"atoms": "Si2–O10", "group": "O(P)", "length_ang": 1.644, "bond_order": 0.69, "charge": -0.98, "hydrogen_bonds_accepted": 0, "angle_from_the_leaving_atom": 90}]}, {"point": "saddle 4", "what": "Between the two ends of its descents, Si2–O10 forms.", "unstable_mode_per_cm": "142i", "that_mode_mostly_changes": ["Si2–O10"], "free_energy_at_25_C_kJ_per_mol": {"ωB97M-V": -67.2, "PBE0-D3(BJ)": -70.7, "r²SCAN-D4": -68.3, "LC-ωPBE-D3(BJ)": -76.9, "ωB97M-V in C-PCM": -48.5}, "energy_without_thermal_terms_by_ωB97M-V_kJ_per_mol": -181.2, "centre": "Si2", "centre's_charge": 1.74, "centre's_neighbours": [{"atoms": "Si2–N6", "group": "NH₃, which leaves", "length_ang": 1.936, "bond_order": 0.5, "charge": -0.76, "hydrogen_bonds_accepted": 0}, {"atoms": "Si2–N1", "group": "NH₃", "length_ang": 1.91, "bond_order": 0.51, "charge": -0.76, "hydrogen_bonds_accepted": 0, "angle_from_the_leaving_atom": 88}, {"atoms": "Si2–N3", "group": "NH₃", "length_ang": 1.899, "bond_order": 0.53, "charge": -0.77, "hydrogen_bonds_accepted": 0, "angle_from_the_leaving_atom": 169}, {"atoms": "Si2–N4", "group": "NH(Si)", "length_ang": 1.72, "bond_order": 0.8, "charge": -1.18, "hydrogen_bonds_accepted": 0, "angle_from_the_leaving_atom": 94}, {"atoms": "Si2–O7", "group": "O(P)", "length_ang": 1.724, "bond_order": 0.59, "charge": -0.97, "hydrogen_bonds_accepted": 1, "angle_from_the_leaving_atom": 89}, {"atoms": "Si2–O10", "group": "O(P)", "length_ang": 2.395, "bond_order": 0.17, "charge": -1.05, "hydrogen_bonds_accepted": 1, "angle_from_the_leaving_atom": 81}]}, {"point": "intermediate 4", "what": "an adduct", "molecules": "Si₂H₁₄PN₄O₄⁺ + 4 H₂O", "free_energy_at_25_C_kJ_per_mol": {"ωB97M-V": -96.9, "PBE0-D3(BJ)": -101.0, "r²SCAN-D4": -97.3, "LC-ωPBE-D3(BJ)": -107.7, "ωB97M-V in C-PCM": -82.1}, "energy_without_thermal_terms_by_ωB97M-V_kJ_per_mol": -213.7, "centre": "Si2", "centre's_charge": 1.72, "centre's_neighbours": [{"atoms": "Si2–N6", "group": "NH₃, which leaves", "length_ang": 1.976, "bond_order": 0.46, "charge": -0.75, "hydrogen_bonds_accepted": 0}, {"atoms": "Si2–N1", "group": "NH₃", "length_ang": 1.932, "bond_order": 0.49, "charge": -0.76, "hydrogen_bonds_accepted": 0, "angle_from_the_leaving_atom": 86}, {"atoms": "Si2–N3", "group": "NH₃", "length_ang": 1.916, "bond_order": 0.5, "charge": -0.76, "hydrogen_bonds_accepted": 0, "angle_from_the_leaving_atom": 173}, {"atoms": "Si2–N4", "group": "NH(Si)", "length_ang": 1.757, "bond_order": 0.7, "charge": -1.2, "hydrogen_bonds_accepted": 0, "angle_from_the_leaving_atom": 91}, {"atoms": "Si2–O7", "group": "O(P)", "length_ang": 1.82, "bond_order": 0.49, "charge": -0.98, "hydrogen_bonds_accepted": 1, "angle_from_the_leaving_atom": 90}, {"atoms": "Si2–O10", "group": "O(P)", "length_ang": 1.843, "bond_order": 0.48, "charge": -1.01, "hydrogen_bonds_accepted": 0, "angle_from_the_leaving_atom": 87}]}, {"point": "saddle 5", "what": "Between the two ends of its descents, Si2–N6 breaks.", "unstable_mode_per_cm": "122i", "that_mode_mostly_changes": ["Si2–N6"], "free_energy_at_25_C_kJ_per_mol": {"ωB97M-V": -57.5, "PBE0-D3(BJ)": -59.9, "r²SCAN-D4": -57.7, "LC-ωPBE-D3(BJ)": -61.6, "ωB97M-V in C-PCM": -49.8}, "energy_without_thermal_terms_by_ωB97M-V_kJ_per_mol": -164.4, "centre": "Si2", "centre's_charge": 1.77, "centre's_neighbours": [{"atoms": "Si2–N6", "group": "NH₃, which leaves", "length_ang": 2.914, "bond_order": 0.09, "charge": -0.85, "hydrogen_bonds_accepted": 0}, {"atoms": "Si2–N1", "group": "NH₃", "length_ang": 1.898, "bond_order": 0.51, "charge": -0.76, "hydrogen_bonds_accepted": 0, "angle_from_the_leaving_atom": 76}, {"atoms": "Si2–N3", "group": "NH₃", "length_ang": 1.841, "bond_order": 0.56, "charge": -0.79, "hydrogen_bonds_accepted": 0, "angle_from_the_leaving_atom": 169}, {"atoms": "Si2–N4", "group": "NH(Si)", "length_ang": 1.709, "bond_order": 0.82, "charge": -1.17, "hydrogen_bonds_accepted": 0, "angle_from_the_leaving_atom": 78}, {"atoms": "Si2–O7", "group": "O(P)", "length_ang": 1.819, "bond_order": 0.5, "charge": -0.97, "hydrogen_bonds_accepted": 1, "angle_from_the_leaving_atom": 92}, {"atoms": "Si2–O10", "group": "O(P)", "length_ang": 1.75, "bond_order": 0.59, "charge": -0.98, "hydrogen_bonds_accepted": 0, "angle_from_the_leaving_atom": 75}]}, "the products' complex"], "barrier_at_25_C_kJ_per_mol": {"ωB97M-V": 39.4, "PBE0-D3(BJ)": 41.3, "r²SCAN-D4": 40.2, "LC-ωPBE-D3(BJ)": 46.1, "ωB97M-V in C-PCM": 33.9}}, "a_third_path": {"mechanism": "associative: the centre takes a new group, and the bond breaks afterwards", "points": ["the reactants' complex", "saddle 1", "intermediate 1", "saddle 3", "intermediate 3", {"point": "saddle 6", "what": "Between the two ends of its descents, Si2–N6 breaks.", "unstable_mode_per_cm": "123i", "that_mode_mostly_changes": ["Si2–N6"], "free_energy_at_25_C_kJ_per_mol": {"ωB97M-V": -47.4, "PBE0-D3(BJ)": -52.4, "r²SCAN-D4": -53.0, "LC-ωPBE-D3(BJ)": -49.4, "ωB97M-V in C-PCM": -38.0}, "energy_without_thermal_terms_by_ωB97M-V_kJ_per_mol": -151.3, "centre": "Si2", "centre's_charge": 1.86, "centre's_neighbours": [{"atoms": "Si2–N6", "group": "NH₃, which leaves", "length_ang": 3.04, "bond_order": 0.06, "charge": -0.86, "hydrogen_bonds_accepted": 0}, {"atoms": "Si2–N1", "group": "NH₃", "length_ang": 1.81, "bond_order": 0.61, "charge": -0.81, "hydrogen_bonds_accepted": 0, "angle_from_the_leaving_atom": 168}, {"atoms": "Si2–N3", "group": "NH₃", "length_ang": 1.81, "bond_order": 0.59, "charge": -0.8, "hydrogen_bonds_accepted": 0, "angle_from_the_leaving_atom": 70}, {"atoms": "Si2–N4", "group": "NH(Si)", "length_ang": 1.669, "bond_order": 0.91, "charge": -1.18, "hydrogen_bonds_accepted": 0, "angle_from_the_leaving_atom": 84}, {"atoms": "Si2–O11", "group": "O(P)", "length_ang": 1.593, "bond_order": 0.8, "charge": -0.96, "hydrogen_bonds_accepted": 0, "angle_from_the_leaving_atom": 72}]}, "the products' complex"], "barrier_at_25_C_kJ_per_mol": {"ωB97M-V": 43.1, "PBE0-D3(BJ)": 48.8, "r²SCAN-D4": 44.8, "LC-ωPBE-D3(BJ)": 50.3, "ωB97M-V in C-PCM": 44.4}}, "net_reaction": {"about": "That bond's reaction with the neutral reagent, between separate molecules in the continuum with no explicit water, each at 1 mol/L but for water, which is pure. The form of N[Si](N)(N[SiH3])OP(=O)(O)O that is used has NH₃(Si) and O(P) in place of the named form's NH₂(Si) and OH(P), since none was found that is clearly lower by ωB97M-V. Against eight measured equilibria, ωB97M-V's net reactions are 28 kJ/mol (109%) too favourable for the four in which HF replaces a borate's OH, and 6 (47%) off on average for the rest.", "smiles": "N[Si](N)(N)N[SiH3] + O=P(O)(O)O >> N + N[Si](N)(N[SiH3])OP(=O)(O)O", "free_energy_at_25_C_kJ_per_mol": {"ωB97M-V": -78.1, "PBE0-D3(BJ)": -80.9, "r²SCAN-D4": -83.0, "LC-ωPBE-D3(BJ)": -83.8, "CCSD(T)": -78.3, "ωB97M-V in C-PCM": -70.6}, "energy_without_thermal_terms_by_ωB97M-V_kJ_per_mol": -94.5}, "other_saddles_or_held_points": {"about": "These are the structures' own B3LYP-D4 energies, with no thermal terms, above the reactants' complex. None is on the paths above.", "list": [{"between": ["intermediate 3", "intermediate 2"], "is_a_saddle": true, "energy_kJ_per_mol": -44.2, "changing_bonds_ang": ["N–H 1.35", "O–H 1.17"]}, {"between": ["the reactants' complex", "intermediate 2"], "is_a_saddle": true, "energy_kJ_per_mol": 23.6, "changing_bonds_ang": ["Si–O 2.31"]}, {"between": ["intermediate 2", "an adduct"], "is_a_saddle": true, "energy_kJ_per_mol": 30.5, "changing_bonds_ang": ["O–H 1.14", "O–H 1.29"]}, {"between": ["the reactants' complex", "an adduct"], "is_a_saddle": true, "energy_kJ_per_mol": 38.8, "changing_bonds_ang": ["Si–O 2.38"]}]}, "starts_in_the_search": 8834, "series": ["Si–NH₂, with NH₂ or NHSiH₃ on the centre, in which what changes is the number of NHSiH₃ groups on the centre", "Si(NHSiH₃)(NH₂)₂–NH₂ with each etchant"], "structures_ang": {"the separate cluster": ["N -0.501 1.489 0.628", "Si 0.413 0.029 0.599", "N 2.025 0.571 0.354", "N 0.536 -1.035 1.945", "N -0.399 -0.903 -0.616", "Si -1.293 -0.331 -1.976", "H -0.137 2.301 1.121", "H -1.515 1.454 0.710", "H 2.795 -0.093 0.399", "H 2.219 1.297 -0.332", "H -0.263 -1.604 2.216", "H 1.068 -0.753 2.766", "H -0.229 -1.908 -0.598", "H -1.598 -1.494 -2.849", "H -0.539 0.672 -2.774", "H -2.581 0.309 -1.592"], "the reactants' complex": ["N -0.932 -0.186 1.227", "Si 0.452 0.558 2.128", "N 0.967 -0.311 3.460", "N 0.022 2.148 2.475", "Si -0.985 3.331 1.670", "N 1.740 0.406 0.880", "O 0.824 1.971 -1.127", "P -0.243 1.437 -2.037", "O -0.974 2.721 -2.658", "O -1.250 0.505 -1.398", "O 0.374 0.753 -3.336", "O 1.103 -1.757 -2.837", "O -1.416 -2.126 -1.910", "O -0.596 -2.900 0.562", "O 1.976 -2.137 -0.179", "H -1.826 -0.045 1.716", "H -0.818 -1.226 1.125", "H 1.548 -1.144 3.384", "H 0.524 -0.228 4.372", "H 0.543 2.534 3.269", "H -0.177 4.331 0.932", "H -1.791 4.039 2.693", "H -1.868 2.605 0.733", "H 2.654 0.724 1.227", "H 1.873 -0.578 0.503", "H 1.488 1.014 0.045", "H -1.740 2.514 -3.221", "H -1.070 0.164 0.232", "H 0.701 -0.185 -3.190", "H 0.192 -2.093 -2.643", "H 1.440 -2.288 -3.575", "H -2.201 -2.371 -2.421", "H -1.459 -1.141 -1.776", "H -1.017 -2.800 -0.327", "H -1.009 -3.668 0.984", "H 1.801 -2.018 -1.138", "H 1.152 -2.555 0.157"], "saddle 1": ["N -0.254 0.634 -1.578", "Si 0.135 -1.151 -1.799", "N 1.900 -1.351 -1.371", "N -1.075 -2.184 -1.254", "Si -1.879 -2.407 0.280", "N 0.233 -1.373 -3.482", "O -0.073 1.451 1.117", "P 0.484 0.132 1.630", "O 2.025 0.279 1.998", "O -0.091 -0.240 3.046", "O 0.295 -0.984 0.628", "O 3.160 0.929 -0.340", "O 1.605 3.126 -0.251", "O -2.720 1.978 1.390", "O -2.609 0.226 3.459", "H 0.425 1.233 -2.066", "H -1.162 0.835 -2.018", "H 2.447 -1.729 -2.156", "H 2.002 -1.998 -0.579", "H -1.448 -2.773 -2.001", "H -2.428 -1.160 0.851", "H -1.116 -3.168 1.293", "H -3.048 -3.260 -0.085", "H -0.611 -1.423 -4.050", "H 1.015 -1.014 -4.028", "H -1.746 1.860 1.254", "H 2.373 -0.464 -1.057", "H -1.089 -0.088 3.190", "H 1.957 3.847 0.291", "H 4.108 1.079 -0.475", "H 2.580 0.486 1.193", "H 2.711 1.815 -0.409", "H 0.974 2.640 0.333", "H -0.303 0.984 -0.592", "H -2.833 2.904 1.651", "H -2.795 0.877 2.732", "H -3.153 -0.550 3.253"], "intermediate 1": ["N -0.623 0.506 -1.394", "Si 0.309 -1.065 -0.715", "N 1.359 -2.537 0.080", "N -1.048 -2.100 -0.939", "Si -2.705 -1.869 -1.405", "N 1.607 -0.782 -1.827", "O 0.349 2.121 1.389", "P 0.901 0.782 1.767", "O 2.460 0.721 1.802", "O 0.492 0.319 3.203", "O 0.392 -0.329 0.802", "O 3.314 1.156 -0.574", "O 1.226 2.899 -1.072", "O -2.313 1.594 0.913", "O -2.098 0.254 3.327", "H 0.011 1.320 -1.441", "H -1.002 0.395 -2.340", "H 1.520 -3.330 -0.551", "H 0.904 -2.914 0.918", "H -0.876 -3.078 -0.703", "H -3.315 -3.212 -1.539", "H -2.805 -1.144 -2.698", "H -3.470 -1.081 -0.404", "H 2.235 -1.550 -2.059", "H 1.423 -0.242 -2.672", "H -1.426 1.994 1.072", "H 2.283 -2.212 0.383", "H -0.522 0.264 3.326", "H 0.885 2.814 -0.150", "H 2.837 0.420 -1.039", "H 2.889 0.913 0.880", "H 2.768 1.940 -0.817", "H 1.138 3.834 -1.310", "H -1.394 0.814 -0.781", "H -2.929 2.338 0.839", "H -2.334 0.695 2.474", "H -2.444 -0.649 3.255"], "intermediate 2": ["N 0.225 -2.783 0.406", "Si 0.388 -1.091 0.418", "N -0.196 -1.037 2.273", "N 1.839 -0.173 0.757", "Si 3.501 -0.611 0.442", "N 0.817 -1.148 -1.509", "O -2.075 0.213 -2.131", "P -2.289 0.126 -0.579", "O -2.806 1.508 -0.055", "O -3.235 -0.971 -0.257", "O -0.873 -0.025 0.061", "O -1.037 3.316 0.378", "O -2.887 -2.149 2.202", "O 1.264 2.279 -0.677", "O -0.251 1.851 -2.921", "H 0.411 -3.373 -0.400", "H -0.042 -3.331 1.218", "H -0.253 -0.080 2.634", "H 0.421 -1.553 2.908", "H 1.786 0.306 1.661", "H 3.997 -1.672 1.357", "H 3.610 -1.106 -0.950", "H 4.345 0.595 0.617", "H 1.032 -0.219 -1.883", "H 1.611 -1.749 -1.750", "H -1.149 -1.441 2.371", "H 0.023 -1.495 -2.057", "H 0.337 2.038 -2.147", "H -1.231 4.143 -0.090", "H -2.102 2.242 0.088", "H 1.525 1.457 -0.192", "H -3.518 -1.750 2.821", "H -3.094 -1.739 1.328", "H 2.063 2.825 -0.727", "H -0.171 3.003 0.014", "H -1.371 0.884 -2.450", "H -0.615 2.711 -3.182"], "saddle 2": ["N -0.238 0.802 -1.336", "Si 0.292 -0.822 -0.702", "N 1.922 -1.056 -1.146", "N -0.927 -1.979 -0.842", "Si -1.930 -2.651 0.416", "N 0.073 -1.119 -3.609", "O 0.318 1.836 1.759", "P 0.702 0.434 2.103", "O 2.218 0.226 2.390", "O -0.002 -0.131 3.371", "O 0.309 -0.552 0.935", "O 3.512 0.878 0.273", "O 1.640 2.813 -0.418", "O -2.216 1.655 0.730", "O -2.539 0.294 3.173", "H 0.475 1.552 -1.199", "H -0.453 0.748 -2.338", "H 2.137 -1.112 -2.141", "H 2.390 -1.829 -0.666", "H -1.091 -2.355 -1.775", "H -2.732 -3.725 -0.216", "H -2.844 -1.638 0.995", "H -1.117 -3.221 1.517", "H 0.345 -2.095 -3.753", "H -0.853 -1.021 -4.035", "H -1.367 1.962 1.124", "H 3.083 0.216 -0.326", "H -1.022 0.001 3.352", "H 1.168 2.688 0.439", "H 0.709 -0.564 -4.189", "H 2.818 0.499 1.591", "H 3.066 1.717 0.015", "H 1.624 3.763 -0.608", "H -1.091 1.123 -0.835", "H -2.749 2.453 0.593", "H -2.597 0.744 2.296", "H -3.034 -0.534 3.064"], "the products' complex": ["N -1.545 1.068 -0.521", "Si -0.033 1.287 0.647", "N 1.481 1.349 1.948", "N 0.610 2.590 -0.271", "Si 2.096 3.487 -0.249", "N -0.693 -2.470 2.028", "O 1.093 -2.551 -0.367", "P 1.653 -1.042 -0.380", "O 1.808 -0.552 -1.795", "O 0.422 -0.282 0.299", "O 2.849 -0.991 0.514", "O -1.121 1.468 1.889", "O -1.181 -2.551 -1.825", "O -0.531 -0.206 -3.008", "O -2.658 -1.569 0.260", "H -1.264 0.838 -1.488", "H -2.114 0.268 -0.201", "H 1.651 2.250 2.407", "H 1.294 0.682 2.705", "H -0.453 -0.068 -3.964", "H 2.251 4.269 1.006", "H 3.279 2.594 -0.349", "H 2.072 4.413 -1.405", "H 0.058 -2.695 1.355", "H -0.941 -3.303 2.572", "H -1.034 -1.757 -2.403", "H 2.368 1.025 1.541", "H -0.808 1.652 2.786", "H -1.423 -3.280 -2.415", "H -1.521 -2.131 1.479", "H -0.368 -1.733 2.661", "H -2.270 -1.999 -0.541", "H 0.286 -2.660 -0.947", "H -2.161 1.885 -0.558", "H 0.401 -0.283 -2.655", "H 0.029 2.866 -1.063", "H -3.578 -1.868 0.305"], "saddle 3": ["N -0.921 0.705 -1.501", "Si 0.018 -0.856 -0.802", "N 1.120 -2.307 -0.035", "N -1.323 -1.883 -1.067", "Si -1.675 -3.553 -0.725", "N 1.305 -0.588 -2.013", "O 0.533 2.271 1.445", "P 1.024 0.765 1.694", "O 2.479 0.709 1.313", "O 0.644 0.304 3.068", "O 0.159 -0.067 0.650", "O 2.899 1.190 -1.188", "O 0.989 3.030 -1.184", "O -2.068 2.433 1.782", "O -2.035 0.311 3.493", "H -0.326 1.549 -1.504", "H -1.277 0.594 -2.458", "H 1.304 -3.111 -0.646", "H 0.730 -2.675 0.840", "H -2.125 -1.427 -1.505", "H -3.061 -3.808 -1.176", "H -1.554 -3.844 0.727", "H -0.740 -4.464 -1.434", "H 1.866 -1.411 -2.248", "H 0.968 -0.211 -2.904", "H -0.460 2.398 1.593", "H 2.044 -1.941 0.225", "H -1.053 0.219 3.376", "H 0.832 2.967 -0.215", "H 2.197 0.347 -1.595", "H 2.865 1.029 -0.181", "H 2.339 2.010 -1.305", "H 1.014 3.975 -1.398", "H -1.729 0.936 -0.914", "H -2.379 3.222 2.251", "H -2.192 1.682 2.419", "H -2.412 -0.501 3.122"], "intermediate 3": ["N -1.658 1.018 0.382", "Si -0.522 -0.430 0.673", "N -1.785 -1.501 -0.366", "N -0.751 -1.416 2.046", "Si -0.054 -1.487 3.646", "N 0.710 0.739 1.557", "O 2.942 -0.705 -1.360", "P 1.549 -0.292 -1.714", "O 1.042 -1.211 -2.912", "O 0.578 -0.703 -0.519", "O 1.313 1.163 -2.046", "O 3.271 -0.596 1.377", "O -1.576 -0.705 -3.194", "O 1.304 3.014 -0.090", "O -1.261 1.824 -2.278", "H -1.571 1.386 -0.603", "H -2.650 0.781 0.509", "H -1.852 -1.196 -1.355", "H -2.740 -1.540 0.008", "H -1.406 -2.188 1.913", "H 1.366 -1.916 3.616", "H -0.109 -0.154 4.298", "H -0.854 -2.464 4.418", "H 0.925 1.591 0.994", "H 1.632 0.265 1.670", "H -2.094 -0.907 -3.988", "H 3.237 -1.500 1.724", "H 2.195 3.357 0.074", "H 0.416 1.088 2.476", "H 3.215 -0.694 0.395", "H -1.628 0.272 -3.059", "H 0.076 -1.064 -3.129", "H -1.484 1.821 0.998", "H 1.398 2.396 -0.858", "H -1.443 2.717 -2.608", "H -1.457 -2.472 -0.412", "H -0.273 1.706 -2.282"], "saddle 4": ["N -1.571 1.590 0.944", "Si -0.031 0.461 0.898", "N -1.006 -0.624 -0.319", "N -0.196 -0.566 2.267", "Si -0.773 -2.175 2.572", "N 0.906 1.837 1.886", "O 1.435 0.079 0.074", "P 1.675 1.137 -1.125", "O 1.568 0.324 -2.480", "O 0.419 1.980 -0.899", "O 3.020 1.757 -1.041", "O 2.721 -2.357 0.268", "O -0.960 0.082 -3.195", "O 0.311 -3.091 -0.847", "O -1.465 2.683 -2.691", "H -1.789 1.973 0.016", "H -2.400 1.068 1.255", "H -1.102 -0.225 -1.268", "H -1.960 -0.847 -0.018", "H 0.223 -0.181 3.116", "H -1.899 -2.486 1.660", "H 0.271 -3.216 2.387", "H -1.236 -2.234 3.980", "H 1.039 2.691 1.332", "H 1.844 1.515 2.148", "H -1.253 -0.353 -4.009", "H 2.810 -2.611 1.199", "H 1.197 -2.975 -0.425", "H 0.443 2.122 2.758", "H 2.368 -1.440 0.287", "H -1.263 1.024 -3.237", "H 0.630 0.164 -2.809", "H -1.503 2.399 1.572", "H -0.070 -3.878 -0.430", "H -1.153 3.364 -3.305", "H -0.527 -1.540 -0.478", "H -0.725 2.548 -2.045"], "intermediate 4": ["N -1.800 2.162 0.813", "Si -0.320 0.921 0.776", "N -1.260 -0.097 -0.548", "N -0.869 -0.110 2.090", "Si 0.028 -1.092 3.179", "N 0.550 2.158 2.048", "O 1.269 0.082 0.482", "P 1.810 1.144 -0.577", "O 2.087 0.463 -1.955", "O 0.437 1.922 -0.573", "O 3.008 1.910 -0.165", "O 2.112 -2.532 0.134", "O -1.446 1.019 -3.291", "O -0.128 -2.738 -1.370", "O 0.444 -1.001 -3.309", "H -1.530 3.076 0.430", "H -2.620 1.866 0.273", "H -1.372 0.380 -1.460", "H -2.201 -0.351 -0.232", "H -1.874 -0.291 2.110", "H 0.475 -2.398 2.618", "H 1.249 -0.371 3.622", "H -0.818 -1.393 4.363", "H 0.771 3.077 1.651", "H 1.436 1.778 2.395", "H -0.822 0.284 -3.485", "H 2.071 -3.008 0.977", "H 0.691 -2.828 -0.819", "H -0.031 2.317 2.877", "H 1.865 -1.606 0.355", "H -2.259 0.791 -3.765", "H 1.388 -0.101 -2.433", "H -2.143 2.330 1.766", "H -0.514 -3.623 -1.448", "H 0.210 -1.761 -2.711", "H -0.797 -0.998 -0.744", "H 0.901 -1.381 -4.076"], "saddle 5": ["N -1.861 1.994 0.656", "Si -0.497 0.677 0.584", "N -1.423 -0.354 -0.628", "N -0.816 0.027 2.132", "Si 0.229 -0.922 3.141", "N 0.612 2.732 2.326", "O 1.106 -0.174 0.455", "P 1.781 0.968 -0.422", "O 2.153 0.439 -1.839", "O 0.391 1.755 -0.471", "O 2.927 1.680 0.172", "O 2.004 -2.785 0.035", "O -1.552 0.881 -3.197", "O -0.161 -2.770 -1.581", "O 0.556 -0.894 -3.345", "H -1.528 2.741 1.279", "H -2.050 2.429 -0.254", "H -1.572 0.129 -1.544", "H -2.352 -0.604 -0.272", "H -1.651 0.362 2.612", "H 0.547 -2.241 2.543", "H 1.510 -0.239 3.454", "H -0.509 -1.143 4.410", "H 0.890 3.656 1.989", "H 1.479 2.236 2.542", "H -0.827 0.270 -3.461", "H 1.932 -3.316 0.843", "H 0.623 -2.956 -1.001", "H 0.135 2.874 3.219", "H 1.756 -1.876 0.309", "H -2.306 0.633 -3.752", "H 1.480 -0.085 -2.404", "H -2.760 1.665 1.027", "H -0.596 -3.618 -1.751", "H 0.287 -1.694 -2.819", "H -0.955 -1.256 -0.856", "H 1.016 -1.221 -4.134"], "saddle 6": ["N 0.156 1.720 -1.320", "Si 0.174 -0.061 -0.993", "N 1.918 -0.423 -1.315", "N -0.921 -0.776 -2.029", "Si -1.933 -2.193 -1.842", "N 0.794 -2.929 -0.199", "O -0.122 1.738 2.140", "P 0.033 0.240 2.119", "O 1.293 -0.345 2.667", "O -1.211 -0.486 2.768", "O -0.108 -0.220 0.567", "O 3.296 0.371 0.952", "O 1.912 2.813 0.551", "O -2.047 2.409 0.352", "O -3.394 0.267 1.503", "H 0.904 2.219 -0.761", "H 0.263 1.983 -2.308", "H 2.294 0.021 -2.164", "H 2.026 -1.442 -1.417", "H -1.035 -0.300 -2.929", "H -3.180 -1.927 -2.596", "H -2.231 -2.378 -0.406", "H -1.299 -3.417 -2.383", "H 1.629 -2.892 0.393", "H 0.012 -3.067 0.445", "H -1.392 2.345 1.093", "H 2.538 -0.136 -0.503", "H -2.089 -0.227 2.334", "H 1.239 2.598 1.238", "H 0.871 -3.789 -0.746", "H 2.699 0.054 1.678", "H 4.189 0.062 1.167", "H 2.586 2.112 0.674", "H -0.746 2.120 -0.971", "H -2.443 3.291 0.413", "H -3.048 1.040 0.995", "H -3.627 -0.394 0.833"]}, "run_times": ["search by a learned potential (OrbMol-v2) plus a model of solvation (37 atoms): 1,302 s on 32 vCPUs (AMD EPYC).", "convergence of saddles, with the descents to their ends, by B3LYP-D4 in C-PCM water, in PySCF, 10 runs (37 atoms): 568 to 2,729 s each on 16 vCPUs (AMD EPYC, Intel Xeon).", "relaxation of the lowest candidates by B3LYP-D4 in C-PCM water, in PySCF, 9 runs (37 atoms): 147 to 1,268 s each on 16 vCPUs (AMD EPYC, Intel Xeon).", "vibrations by B3LYP-D4 in C-PCM water, in PySCF, 13 runs (37 atoms): 1,446 to 2,693 s each on 32 vCPUs (AMD EPYC, Intel Xeon).", "def2-TZVPD single points in PySCF, in four functionals in SMD water, and in ωB97M-V also in C-PCM and a vacuum, 16 runs (37 atoms): 1,054 to 2,253 s each on 8 vCPUs (AMD EPYC, Intel Xeon).", "search by a learned potential (OrbMol-v2) plus a model of solvation, 8 runs (16 to 37 atoms): 123 to 1,333 s each on 16 vCPUs (AMD EPYC, Intel Xeon).", "relaxation of the lowest candidates by B3LYP-D4 in C-PCM water, in PySCF, 3 runs (4 to 16 atoms): 19 to 183 s each on 4 vCPUs (AMD EPYC, Intel Xeon).", "vibrations by B3LYP-D4 in C-PCM water, in PySCF, 5 runs (16 to 21 atoms): 174 to 379 s each on 16 vCPUs (AMD EPYC, Intel Xeon).", "relaxation of the lowest candidates by B3LYP-D4 in C-PCM water, in PySCF, 4 runs (20 to 21 atoms): 169 to 379 s each on 8 vCPUs (AMD EPYC).", "def2-TZVPD single points in PySCF, in four functionals in SMD water, and in ωB97M-V also in C-PCM and a vacuum, 7 runs (4 to 21 atoms): 14 to 644 s each on 4 vCPUs (AMD EPYC, Intel Xeon).", "search by a learned potential (OrbMol-v2) plus a model of solvation, 2 runs (4 to 8 atoms): 14 to 161 s each on 4 vCPUs (AMD EPYC).", "vibrations by B3LYP-D4 in C-PCM water, in PySCF, 2 runs (4 to 8 atoms): 12 to 79 s each on 4 vCPUs (AMD EPYC)."]}